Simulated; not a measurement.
{"formula": "NaPH2", "space_group": "C2/c", "property": "Bader charges", "method": {"name": "r²SCAN, with Bader's analysis of the density", "program": "our DFT code", "known_error": "In our tests on over 100 crystals, our DFT code's and VASP's mean charges of an element differed by 0.01 e in the median, and by about 0.3 e at most, in perchlorates, where our DFT code's match a calculation with all the electrons."}, "notes": ["A Bader charge is not an oxidation state: in a salt it's usually smaller, and in an alloy it also counts how the atoms share the space.", "Our own script averages the atoms' charges, and gives any maximum of the density on a bond between two like atoms of a non-metal or metalloid to those atoms.", "The remaining notes are on the crystal's structure and ground state.", "The gap in r²SCAN is typically 20 to 30% too narrow, by our tests."], "structure": {"cell": {"a": 6.234, "b": 6.564, "c": 6.062, "beta": 104.61}, "sites": [["Na", "4e", 0, 0.2114, 0.25], ["P", "4e", 0, 0.7494, 0.25], ["H", "8f", 0.1415, 0.4006, 0.8823]], "relaxed_in": "r²SCAN", "starting_structure": "a calculated one from the Alexandria database"}, "values": {"mean_charges_e": {"Na": 0.86, "P": 0.26, "H": -0.56}, "mean_basin_volumes_Å3": {"Na": 10.2, "P": 30.4, "H": 9.7}}, "ground_state": {"method": "r²SCAN", "program": "our DFT code", "energy_above_hull_meV_per_atom": 0, "magnetic_order": "none"}, "run_times": {"this_property": ["Our DFT code, r²SCAN single point with Bader charges (8 atoms, 320 k-points): 16 s on 4 vCPUs (Intel Xeon)."]}}